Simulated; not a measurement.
{"formula": "HgGe2S2", "space_group": "R-3m", "property": "effective masses", "method": {"name": "r²SCAN+rVV10 without spin–orbit coupling or phonons, as the bare bands' conductivity masses, averaged over each edge's carriers at 300 K", "program": "The DFT code and BoltzTraP2 26.3.1", "known_error": "In our tests against HSE06 with spin–orbit coupling, r²SCAN's mean masses were 8% off for the electrons of 12 semiconductors and 13% off for the holes of nine, which were mostly too light."}, "notes": ["A carrier's mass is the harmonic mean over directions.", "The distance to the next band is the least at one k-point, among the states within 0.1 eV of the edge.", "Spin–orbit coupling on its heavy atoms can change the masses markedly.", "Coordinates of k are in the reciprocal axes of the conventional cell."], "caution": "The crystal's structure or ground state is in some doubt; see the notes after the results.", "values": {"electron_mass_mₑ": 0.3, "electron_masses_by_direction_mₑ": {"in the ab plane": 0.28, "along c": 0.37}, "electron_density_of_states_mass_mₑ": 0.93, "effective_density_of_conduction_states_at_300_K_per_cm3": 2.2e+19, "conduction_bottom_at": "zone-boundary point k = (0, 0.5, 1)", "distance_to_the_next_conduction_band_eV": 0.34, "hole_mass_mₑ": 0.5, "hole_masses_by_direction_mₑ": {"in the ab plane": 0.54, "along c": 0.43}, "hole_density_of_states_mass_mₑ": 1.6, "effective_density_of_valence_states_at_300_K_per_cm3": 5.1e+19, "valence_top_at": "near k = (0.05, 0.04, 1.48)", "distance_to_the_next_valence_band_eV": 2.46}, "structure": {"cell": {"a": 3.584, "c": 31.254}, "sites": [["Hg", "3a", 0, 0, 0], ["Ge", "6c", 0, 0, 0.1985], ["S", "6c", 0, 0, 0.4283]], "relaxed_in": "r²SCAN+rVV10", "starting_structure": "a calculated one from the Alexandria database"}, "ground_state": {"method": "r²SCAN+rVV10", "program": "dft", "energy_above_hull_meV_per_atom": 58, "magnetic_order": "none"}, "notes_on_the_results": {"notes": ["The remaining notes are on the crystal's structure and ground state.", "In r²SCAN+rVV10, a gap as narrow as this crystal's is often half the real one, or less."]}, "run_times": {"this_property": ["r²SCAN+rVV10 single point with band energies, 5 runs (5 atoms, 196 k-points): from 6 s (bands at 1 k-point) to 20 s (bands at 251 k-points) on 4 vCPUs (Intel Xeon), summing to 62 s.", "r²SCAN+rVV10 single point with band energies, 2 runs (5 atoms, 196 k-points, bands at 320 k-points): 7 to 10 s each on 16 vCPUs (Intel Xeon).", "BoltzTraP2, band interpolation and Boltzmann transport (5 atoms, 3 bands, 601 irreducible k-points): 32 s on 4 vCPUs (AMD EPYC).", "Together these used 11 vCPU-minutes."]}}